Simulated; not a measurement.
{"series": "Monolayers with As as an adatom", "what_changes": "the host", "about": "These values are gathered from the members' own records, and the series may have further members that aren't given here. A pair of members is compared in the methods that have both. The methods disagree on it if two put it in opposite orders, each by more than any stated margin, and it's otherwise too close to tell if one is within that margin. Signs are counted likewise. A percentage is null where the mean size is within the margin. Agreement between methods doesn't show that they're right.", "quantities": [{"quantity": "the neutral defect's formation energy, with every element from its own phase, in eV", "methods_and_checks": ["Plane-wave DFT, of single defects or pairs in free-standing monolayers, in cells of 72 to 252 sites at Γ, with no spin–orbit coupling. Each charge's lowest shape and spin was searched for, and charged cells are corrected to a lone defect. HSE06, r²SCAN+rVV10 and rev-vdW-DF2 are relaxed on their own lattices. The screened hybrid, whose exact exchange follows the sheet's screening, is a single point on HSE06's structure. X_Y is X on a site of Y, v a vacancy, ad an adatom and i an interstitial. The levels missed their lab check, by about 15% of the gap against 12 that were measured on substrates, and ordered those no better than chance. HSE06's type of doping was right in 24 of 26 cases. No formation energy was checked against a measurement."], "members": [{"member": "As_ad in MoS₂", "note": "At the charge 0 the same atoms were 0.4 eV lower as another defect, in HSE06, which isn't counted.", "HSE06": 2.66, "r²SCAN+rVV10": 2.58, "rev-vdW-DF2": 2.54}, {"member": "As_ad in WS₂", "note": "At the charge 0, r²SCAN+rVV10 has another shape or spin than HSE06, and rev-vdW-DF2 starts from that.", "HSE06": 2.71, "r²SCAN+rVV10": 2.77, "rev-vdW-DF2": 2.73}, {"member": "As_ad in WSe₂", "note": "At the charge 0, r²SCAN+rVV10 has another shape or spin than HSE06, and rev-vdW-DF2 starts from that. At the charge 0 the same atoms were 0.8 eV lower as another defect, in HSE06, which isn't counted.", "HSE06": 2.7, "r²SCAN+rVV10": 2.86, "rev-vdW-DF2": 2.92}, {"member": "As_ad in MoSe₂", "note": "At the charge 0, r²SCAN+rVV10 has another shape or spin than HSE06, and rev-vdW-DF2 starts from that.", "HSE06": 2.7, "r²SCAN+rVV10": 2.72, "rev-vdW-DF2": 2.68}, {"member": "As_ad in MoTe₂", "HSE06": 2.53, "r²SCAN+rVV10": 2.51, "rev-vdW-DF2": 2.5}, {"member": "As_ad in InSe", "note": "At the charge 0 the same atoms were 0.3 eV lower as another defect, in HSE06, which isn't counted.", "HSE06": 2.25, "r²SCAN+rVV10": 2.39, "rev-vdW-DF2": 2.23}, {"member": "As_ad in phosphorene", "HSE06": 1.67, "r²SCAN+rVV10": 1.59, "rev-vdW-DF2": 1.49}, {"member": "As_ad in HfS₂", "HSE06": 2.15, "r²SCAN+rVV10": 2.2, "rev-vdW-DF2": 2.07}, {"member": "As_ad in PtSe₂", "note": "The defect overlaps its images, so this value depends on the cell's size. In r²SCAN+rVV10 it moves by +0.12 eV from Γ to the zone's boundary. In HSE06 the neutral adatom has moved one of the sheet's atoms 1.7 Å off its site, so this isn't a plain adatom's value.", "HSE06": 1.46, "r²SCAN+rVV10": 1.44, "rev-vdW-DF2": 1.29}, {"member": "As_ad in SnS₂", "note": "In rev-vdW-DF2 a carrier spreads over the cell, unlike in HSE06.", "HSE06": 1.92, "r²SCAN+rVV10": 1.97, "rev-vdW-DF2": 1.36}, {"member": "As_ad in arsenene", "note": "The defect overlaps its images, so this value depends on the cell's size. In r²SCAN+rVV10 it moves by +0.19 eV from Γ to the zone's boundary. The defect bends or strains the whole cell, so its energies depend on the cell's size, and a substrate would change them.", "HSE06": 1.49, "r²SCAN+rVV10": 1.6, "rev-vdW-DF2": 1.5}], "agreement": {"margin": 0.1, "all methods": {"on_each_member's_sign": {"agree": 11, "disagree": 0}, "on_each_pair's_order": {"agree": 42, "disagree": 2, "too_close_to_tell": 11}}, "r²SCAN+rVV10 against HSE06": {"on_each_member's_sign": {"agree": 11, "disagree": 0}, "on_each_pair's_order": {"agree": 45, "disagree": 0, "too_close_to_tell": 10}, "mean_difference": 0.0355, "mean_absolute_difference_as_percent_of_the_mean_size": 3.3, "mean_absolute_difference_in_changes_between_members_as_percent_of_their_mean_size": 16.6}, "rev-vdW-DF2 against HSE06": {"on_each_member's_sign": {"agree": 11, "disagree": 0}, "on_each_pair's_order": {"agree": 42, "disagree": 2, "too_close_to_tell": 11}, "mean_difference": -0.0845, "mean_absolute_difference_as_percent_of_the_mean_size": 5.9, "mean_absolute_difference_in_changes_between_members_as_percent_of_their_mean_size": 34.3}}}, {"quantity": "the (+1/0) level, in eV above the middle of each method's own gap", "methods_and_checks": ["Plane-wave DFT, of single defects or pairs in free-standing monolayers, in cells of 72 to 252 sites at Γ, with no spin–orbit coupling. Each charge's lowest shape and spin was searched for, and charged cells are corrected to a lone defect. HSE06, r²SCAN+rVV10 and rev-vdW-DF2 are relaxed on their own lattices. The screened hybrid, whose exact exchange follows the sheet's screening, is a single point on HSE06's structure. X_Y is X on a site of Y, v a vacancy, ad an adatom and i an interstitial. The levels missed their lab check, by about 15% of the gap against 12 that were measured on substrates, and ordered those no better than chance. HSE06's type of doping was right in 24 of 26 cases. No formation energy was checked against a measurement."], "members": [{"member": "As_ad in MoS₂", "note": "HSE06's gap is 2.22 eV. At the charge 0 the same atoms were 0.4 eV lower as another defect, in HSE06, which isn't counted.", "HSE06": -0.3, "screened hybrid": -0.37, "r²SCAN+rVV10": -0.41, "rev-vdW-DF2": -0.53}, {"member": "As_ad in WS₂", "note": "HSE06's gap is 2.36 eV. At the charge 0, r²SCAN+rVV10 has another shape or spin than HSE06, and rev-vdW-DF2 starts from that.", "HSE06": -0.67, "screened hybrid": -0.58, "r²SCAN+rVV10": -0.6, "rev-vdW-DF2": -0.69}, {"member": "As_ad in WSe₂", "note": "HSE06's gap is 2.08 eV. At the charge 0, r²SCAN+rVV10 has another shape or spin than HSE06, and rev-vdW-DF2 starts from that. At the charge 0 the same atoms were 0.8 eV lower as another defect, in HSE06, which isn't counted.", "HSE06": -0.9, "screened hybrid": -0.82, "r²SCAN+rVV10": -0.73, "rev-vdW-DF2": -0.67}, {"member": "As_ad in MoSe₂", "note": "HSE06's gap is 1.98 eV. At the charge 0, r²SCAN+rVV10 has another shape or spin than HSE06, and rev-vdW-DF2 starts from that.", "HSE06": -0.54, "screened hybrid": -0.48, "r²SCAN+rVV10": -0.52, "rev-vdW-DF2": -0.62}, {"member": "As_ad in MoTe₂", "note": "HSE06's gap is 1.57 eV.", "HSE06": -0.51, "screened hybrid": -0.53, "r²SCAN+rVV10": -0.52, "rev-vdW-DF2": -0.54}, {"member": "As_ad in InSe", "note": "HSE06's gap is 2.27 eV. At the charge 0 the same atoms were 0.3 eV lower as another defect, in HSE06, which isn't counted.", "HSE06": -0.32, "screened hybrid": -0.34, "r²SCAN+rVV10": -0.38, "rev-vdW-DF2": -0.37}, {"member": "As_ad in phosphorene", "note": "HSE06's gap is 1.60 eV.", "HSE06": -0.17, "screened hybrid": -0.23, "r²SCAN+rVV10": -0.25, "rev-vdW-DF2": -0.2}, {"member": "As_ad in HfS₂", "note": "HSE06's gap is 2.18 eV.", "HSE06": 0.33, "screened hybrid": 0.24, "r²SCAN+rVV10": 0.22, "rev-vdW-DF2": 0.27}, {"member": "As_ad in PtSe₂", "note": "HSE06's gap is 1.98 eV. In HSE06 the neutral adatom has moved one of the sheet's atoms 1.7 Å off its site, so this level may join two forms.", "HSE06": -0.66, "screened hybrid": -0.64, "r²SCAN+rVV10": -0.66, "rev-vdW-DF2": -0.58}, {"member": "As_ad in SnS₂", "note": "HSE06's gap is 2.52 eV. At the charge +1 the adatom has sunk in and pushed the atom under it towards the other face, nearly as a split interstitial, so this level may join two forms. In rev-vdW-DF2 a carrier spreads over the cell, unlike in HSE06.", "HSE06": 0.65, "screened hybrid": 0.55, "r²SCAN+rVV10": 0.53, "rev-vdW-DF2": 0.34}, {"member": "As_ad in arsenene", "note": "HSE06's gap is 2.27 eV. The defect overlaps its images, so this value depends on the cell's size. In r²SCAN+rVV10 it moves by +0.13 eV from Γ to the zone's boundary.", "HSE06": -1.07, "screened hybrid": -1.17, "r²SCAN+rVV10": -1.14, "rev-vdW-DF2": -1.1}], "agreement": {"margin": 0.1, "all methods": {"on_each_member's_sign": {"agree": 11, "disagree": 0}, "on_each_pair's_order": {"agree": 41, "disagree": 0, "too_close_to_tell": 14}}, "screened hybrid against HSE06": {"on_each_member's_sign": {"agree": 11, "disagree": 0}, "on_each_pair's_order": {"agree": 50, "disagree": 0, "too_close_to_tell": 5}, "mean_difference": -0.0191, "mean_absolute_difference_as_percent_of_the_mean_size": 11.6, "mean_absolute_difference_in_changes_between_members_as_percent_of_their_mean_size": 14.7}, "r²SCAN+rVV10 against HSE06": {"on_each_member's_sign": {"agree": 11, "disagree": 0}, "on_each_pair's_order": {"agree": 49, "disagree": 0, "too_close_to_tell": 6}, "mean_difference": -0.0273, "mean_absolute_difference_as_percent_of_the_mean_size": 13.4, "mean_absolute_difference_in_changes_between_members_as_percent_of_their_mean_size": 17.4}, "rev-vdW-DF2 against HSE06": {"on_each_member's_sign": {"agree": 11, "disagree": 0}, "on_each_pair's_order": {"agree": 42, "disagree": 0, "too_close_to_tell": 13}, "mean_difference": -0.0482, "mean_absolute_difference_as_percent_of_the_mean_size": 18.8, "mean_absolute_difference_in_changes_between_members_as_percent_of_their_mean_size": 26.3}}}, {"quantity": "the (0/-1) level, in eV above the middle of each method's own gap", "methods_and_checks": ["Plane-wave DFT, of single defects or pairs in free-standing monolayers, in cells of 72 to 252 sites at Γ, with no spin–orbit coupling. Each charge's lowest shape and spin was searched for, and charged cells are corrected to a lone defect. HSE06, r²SCAN+rVV10 and rev-vdW-DF2 are relaxed on their own lattices. The screened hybrid, whose exact exchange follows the sheet's screening, is a single point on HSE06's structure. X_Y is X on a site of Y, v a vacancy, ad an adatom and i an interstitial. The levels missed their lab check, by about 15% of the gap against 12 that were measured on substrates, and ordered those no better than chance. HSE06's type of doping was right in 24 of 26 cases. No formation energy was checked against a measurement."], "members": [{"member": "As_ad in MoS₂", "note": "HSE06's gap is 2.22 eV. At the charge 0 the same atoms were 0.4 eV lower as another defect, in HSE06, which isn't counted.", "HSE06": 1.05, "screened hybrid": 0.98, "r²SCAN+rVV10": 0.9, "rev-vdW-DF2": 0.72}, {"member": "As_ad in WS₂", "note": "HSE06's gap is 2.36 eV. At the charge 0, r²SCAN+rVV10 has another shape or spin than HSE06, and rev-vdW-DF2 starts from that.", "HSE06": 1.18, "screened hybrid": 0.98, "r²SCAN+rVV10": 0.91, "rev-vdW-DF2": 0.71}, {"member": "As_ad in WSe₂", "note": "HSE06's gap is 2.08 eV. At the charge 0, r²SCAN+rVV10 has another shape or spin than HSE06, and rev-vdW-DF2 starts from that. At the charge 0 the same atoms were 0.8 eV lower as another defect, in HSE06, which isn't counted.", "HSE06": 1.02, "screened hybrid": 0.89, "r²SCAN+rVV10": 0.73, "rev-vdW-DF2": 0.43}, {"member": "As_ad in MoSe₂", "note": "HSE06's gap is 1.98 eV. At the charge 0, r²SCAN+rVV10 has another shape or spin than HSE06, and rev-vdW-DF2 starts from that.", "HSE06": 0.89, "screened hybrid": 0.74, "r²SCAN+rVV10": 0.73, "rev-vdW-DF2": 0.53}, {"member": "As_ad in MoTe₂", "note": "HSE06's gap is 1.57 eV.", "HSE06": 0.62, "screened hybrid": 0.57, "r²SCAN+rVV10": 0.54, "rev-vdW-DF2": 0.39}, {"member": "As_ad in InSe", "note": "HSE06's gap is 2.27 eV. At the charge 0 the same atoms were 0.3 eV lower as another defect, in HSE06, which isn't counted. At the charge -1 the same atoms were 0.3 eV lower as another defect, in r²SCAN+rVV10's rough search, which isn't counted.", "HSE06": 0.31, "screened hybrid": 0.33, "r²SCAN+rVV10": 0.24, "rev-vdW-DF2": 0.28}, {"member": "As_ad in phosphorene", "note": "HSE06's gap is 1.60 eV. At the charge -1, r²SCAN+rVV10 has another shape or spin than HSE06, and rev-vdW-DF2 starts from that.", "HSE06": 0.52, "screened hybrid": 0.59, "r²SCAN+rVV10": 0.52, "rev-vdW-DF2": 0.48}, {"member": "As_ad in HfS₂", "note": "HSE06's gap is 2.18 eV.", "HSE06": 0.65, "screened hybrid": 0.67, "r²SCAN+rVV10": 0.61, "rev-vdW-DF2": 0.41}, {"member": "As_ad in PtSe₂", "note": "HSE06's gap is 1.98 eV. In HSE06 the neutral adatom has moved one of the sheet's atoms 1.7 Å off its site, so this isn't a plain adatom's value.", "HSE06": -0.11, "screened hybrid": -0.06, "r²SCAN+rVV10": -0.07, "rev-vdW-DF2": -0.02}, {"member": "As_ad in SnS₂", "note": "HSE06's gap is 2.52 eV. In rev-vdW-DF2 a carrier spreads over the cell, unlike in HSE06.", "HSE06": 1.14, "screened hybrid": 1.18, "r²SCAN+rVV10": 0.96, "rev-vdW-DF2": 1.05}, {"member": "As_ad in arsenene", "note": "HSE06's gap is 2.27 eV. The defect overlaps its images, so this value depends on the cell's size. In r²SCAN+rVV10 it moves by +0.13 eV from Γ to the zone's boundary.", "HSE06": 0.54, "screened hybrid": 0.54, "r²SCAN+rVV10": 0.48, "rev-vdW-DF2": 0.4}], "agreement": {"margin": 0.1, "all methods": {"on_each_member's_sign": {"agree": 10, "disagree": 0, "too_close_to_tell": 1}, "on_each_pair's_order": {"agree": 37, "disagree": 0, "too_close_to_tell": 18}}, "screened hybrid against HSE06": {"on_each_member's_sign": {"agree": 10, "disagree": 0, "too_close_to_tell": 1}, "on_each_pair's_order": {"agree": 44, "disagree": 0, "too_close_to_tell": 11}, "mean_difference": -0.0364, "mean_absolute_difference_as_percent_of_the_mean_size": 10.0, "mean_absolute_difference_in_changes_between_members_as_percent_of_their_mean_size": 23.1}, "r²SCAN+rVV10 against HSE06": {"on_each_member's_sign": {"agree": 10, "disagree": 0, "too_close_to_tell": 1}, "on_each_pair's_order": {"agree": 45, "disagree": 0, "too_close_to_tell": 10}, "mean_difference": -0.115, "mean_absolute_difference_as_percent_of_the_mean_size": 16.7, "mean_absolute_difference_in_changes_between_members_as_percent_of_their_mean_size": 27.2}, "rev-vdW-DF2 against HSE06": {"on_each_member's_sign": {"agree": 10, "disagree": 0, "too_close_to_tell": 1}, "on_each_pair's_order": {"agree": 39, "disagree": 0, "too_close_to_tell": 16}, "mean_difference": -0.221, "mean_absolute_difference_as_percent_of_the_mean_size": 32.5, "mean_absolute_difference_in_changes_between_members_as_percent_of_their_mean_size": 53.2}}}]}